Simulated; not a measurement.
{"material": "amorphous SiO₂/largely crystalline HfO₂ with an oxide layer of 75% Sc and 25% Ba", "family": "dipole layers between amorphous silica and largely crystalline hafnia", "design": {"dopant": "Ba", "codopant": "Sc", "share": 75}, "added_cations_1e14_per_cm2": {"Ba": 1.81, "Sc": 5.44}, "method": "Learned potentials made this structure. NEP89 quenched the two films, and PET-MAD relaxed them, and then, with every mass set to 25 u, melted the middle of the stack at 5000 K, held it at 3200 K for 4.5 ps, cooled it to 1400 K in 9 ps and then to 100 K, and relaxed it. r²SCAN at 500 eV (PAW, Γ point, dipole correction) then relaxed it for up to 12 steps, towards 0.12 eV/Å. Atoms tagged 0 stayed where the potentials put them, and those tagged 2 moved as one body. The undoped stacks' and crystalline oxides' values were calculated beforehand in the DFT code, with the same PAW files. A threshold shift is the vacuum step of a blank, which is the same stack with a layer of HfO₂, less this stack's.", "check_against_measurements": "This method missed its check: for six elements, differences between mean shifts were 0.32 V off, where 0.25 was allowed and predicting no change gives 0.44. That supports a large change's direction, and not its size. The other quantities are unchecked. No measured shift was compared for Ba. Measured with Sc alone, in other stacks: −0.05 V for a whole film of its oxide, with fixed charge taken out (Adachi et al., ECS Transactions 11(4), 157, 2007).", "limits": "There is no silicon channel, gate metal or fixed charge, and the layer was put at the interface by hand. The potentials have no explicit long-range electrostatics. PET-MAD's energies favour large dipoles more than r²SCAN's do, so it probably exaggerates differences between layers. The slab's free faces can set its gap. The melt's height is fixed by an assumed volume for each oxide, which the added thickness mostly repeats.", "note": "This is one small glass. Its step scatters from glass to glass by 0.6 to 1.2 V, depending on the layer, so only the mean of many is a prediction. A state's shares are as the DFT code divides it among the atoms, and another division would give other shares.", "zero_of_the_shifts": "The blank only adds HfO₂ to HfO₂, which should shift nothing, yet its vacuum step lies 0.26 ± 0.05 V from that of the stack with no layer, for an unknown cause. So the zero of these shifts is unsure by about that much, and those from the blank were mostly more negative than the measured ones.", "threshold_shift_of_all_cells_V": {"mean": -0.555, "standard_error": 0.081, "cells": 128, "mean_from_the_stack_with_no_layer": -0.291}, "r2SCAN": {"vacuum_step_hafnia_less_silica_eV": -1.685, "slab_gap_eV": 3.745, "highest_filled_state_shares": {"O": 0.91, "Si": 0.03, "Hf": 0.0, "Sc": 0.0, "Ba": 0.06}, "lowest_empty_state_shares": {"O": 0.3, "Si": 0.01, "Hf": 0.24, "Sc": 0.44, "Ba": 0.0}, "threshold_shift_V": 0.165, "largest_force_left_eV_per_angstrom": 0.116, "dopants": {"Ba": {"effective_coordination_number": 5.95, "oxygen_bond_angstrom": 2.739, "share_of_its_oxygens_on_Si": 0.8, "share_of_its_oxygens_on_Hf": 0.4}, "Sc": {"effective_coordination_number": 4.51, "oxygen_bond_angstrom": 2.057, "share_of_its_oxygens_on_Si": 0.7, "share_of_its_oxygens_on_Hf": 0.48}}, "Si_O_Si_bridges": 38, "oxygens_on_one_Si": 20, "O_O_bonds": 0}, "structure_from_the_learned_potentials": {"cell_angstrom": [10.5, 10.5, 29.0], "elements": "O Si O Si O O O Si O O Si Si O O Si Si O Si O Si O O O O O O Si O O Si Si O Si O O O O O O O O O Si O Si Si Si Si O O O O O O O O Si Si O O O O Si Si O O Si O O O O Si O O Hf O Hf O O O O O O O Hf Hf O Hf O O O O O O O O O O O Hf O Hf O O O Hf Hf O Hf O Hf O O O O Hf O O O O O Hf Hf Hf O Hf O Hf O O O O O Hf Hf O Hf Hf Hf O Hf O Hf O Sc O O O O O Sc Ba Sc Sc O O Sc O O Ba O Sc O", "tags": "1001101011100111000101100011100111001000000110010111100010001011001111101211211111111112221221112222222121112221222121212221111122212112222111221111111111111111111", "positions_angstrom": [[9.024, 1.268, 12.056], [8.084, 5.656, 6.601], [2.458, 1.23, 7.797], [1.947, 0.332, 15.47], [4.126, 6.266, 9.964], [4.621, 7.228, 5.506], [2.397, 3.105, 9.858], [8.967, 0.831, 7.186], [5.747, 6.234, 15.074], [5.932, 8.052, 10.519], [2.098, 1.97, 11.017], [7.81, 8.662, 6.803], [7.625, 8.585, 8.436], [9.466, 4.158, 9.929], [5.329, 6.629, 10.97], [6.614, 9.18, 9.562], [8.011, 5.58, 8.23], [2.859, 3.557, 5.768], [8.404, 7.239, 6.274], [8.906, 6.028, 12.564], [5.014, 1.647, 7.244], [8.31, 9.779, 13.148], [8.632, 9.273, 16.061], [6.356, 9.006, 6.171], [0.539, 3.223, 7.966], [4.599, 8.04, 7.97], [5.147, 2.031, 11.325], [7.673, 3.161, 12.051], [8.551, 4.094, 16.437], [5.016, 5.669, 5.92], [3.93, 6.607, 8.396], [7.443, 10.113, 10.595], [1.243, 7.377, 9.302], [5.184, 3.551, 12.027], [9.648, 1.973, 6.237], [4.716, 5.544, 7.498], [1.262, 0.822, 10.261], [10.43, 6.488, 8.954], [6.643, 5.344, 5.836], [5.637, 10.237, 8.759], [2.336, 6.854, 8.154], [2.965, 3.714, 7.38], [6.07, 1.26, 8.391], [6.36, 5.396, 10.801], [4.485, 6.115, 14.078], [10.417, 3.417, 6.447], [4.815, 8.59, 6.44], [8.672, 10.237, 11.631], [9.85, 0.458, 8.48], [9.934, 9.607, 10.889], [5.874, 1.096, 12.428], [1.184, 2.704, 12.092], [1.665, 7.179, 10.802], [3.967, 4.629, 5.173], [7.546, 1.38, 7.744], [0.984, 8.976, 9.045], [7.812, 0.207, 16.059], [3.644, 0.997, 6.655], [3.87, 9.921, 6.225], [9.304, 4.615, 6.216], [3.596, 1.538, 11.447], [1.226, 3.705, 5.465], [9.13, 5.672, 9.495], [6.648, 4.387, 12.043], [8.76, 9.914, 6.398], [3.258, 1.998, 5.409], [0.252, 10.232, 9.624], [3.253, 6.81, 14.885], [5.777, 2.072, 9.812], [7.391, 5.456, 13.087], [1.091, 1.615, 15.939], [2.073, 2.758, 8.332], [1.264, 4.276, 16.459], [3.209, 9.117, 22.005], [8.243, 3.75, 18.402], [4.94, 7.692, 20.165], [1.456, 8.003, 22.29], [1.451, 7.753, 20.171], [4.962, 0.044, 19.274], [4.973, 5.24, 19.875], [2.366, 9.944, 16.812], [8.469, 7.775, 20.15], [4.979, 2.479, 20.203], [3.838, 4.546, 14.124], [3.348, 1.08, 19.76], [3.283, 6.529, 19.661], [8.394, 10.419, 19.913], [10.207, 0.09, 23.393], [8.456, 4.187, 23.819], [4.955, 4.187, 23.827], [3.229, 2.44, 18.286], [8.458, 1.382, 23.768], [1.459, 9.441, 23.817], [3.005, 7.712, 18.092], [8.573, 5.316, 19.556], [1.214, 5.221, 19.577], [10.206, 9.117, 22.004], [8.456, 9.439, 23.819], [4.956, 6.63, 23.77], [3.208, 5.337, 23.395], [10.204, 1.34, 21.809], [3.209, 0.086, 23.396], [1.454, 6.631, 23.762], [8.495, 2.463, 20.09], [1.453, 1.383, 23.766], [10.182, 1.147, 19.668], [10.203, 6.534, 19.763], [10.16, 2.743, 18.13], [6.707, 0.088, 23.396], [3.209, 3.867, 22.004], [8.455, 2.752, 22.293], [4.722, 3.735, 16.354], [6.703, 3.868, 22.006], [3.208, 1.34, 21.813], [4.957, 9.438, 23.823], [1.587, 3.657, 18.422], [6.701, 6.591, 21.814], [3.241, 5.024, 18.099], [6.704, 9.119, 22.003], [1.369, 2.454, 20.137], [10.206, 6.59, 21.809], [8.455, 8.003, 22.293], [6.705, 5.336, 23.397], [1.416, 8.998, 18.329], [6.56, 5.056, 17.926], [8.537, 9.024, 18.366], [6.868, 7.878, 18.108], [6.622, 6.566, 19.583], [1.46, 4.189, 23.819], [3.208, 6.59, 21.812], [4.96, 1.381, 23.772], [7.357, 0.183, 17.635], [8.458, 6.628, 23.763], [7.458, 1.479, 13.54], [4.929, 3.764, 18.499], [10.208, 3.865, 22.004], [4.957, 8.0, 22.294], [1.458, 2.752, 22.292], [10.208, 5.337, 23.392], [10.234, 7.724, 18.122], [6.686, 1.038, 19.622], [1.696, 10.438, 19.707], [4.956, 2.75, 22.296], [6.705, 1.342, 21.812], [10.188, 2.862, 16.006], [9.922, 4.758, 12.724], [6.617, 2.551, 18.256], [3.364, 0.957, 14.886], [6.488, 3.015, 14.5], [8.762, 6.421, 10.958], [3.025, 5.128, 16.072], [4.86, 8.908, 16.572], [4.515, 2.571, 14.634], [6.661, 4.608, 15.784], [9.456, 7.201, 13.508], [0.982, 9.852, 14.578], [9.736, 8.945, 14.34], [10.228, 10.299, 18.168], [6.526, 0.281, 15.078], [1.971, 5.319, 12.148], [4.708, 6.588, 12.516], [9.702, 3.154, 11.54], [8.745, 1.398, 15.376]]}, "structure_after_r2SCAN": {"cell_angstrom": [10.5, 10.5, 29.0], "elements": "O Si O Si O O O Si O O Si Si O O Si Si O Si O Si O O O O O O Si O O Si Si O Si O O O O O O O O O Si O Si Si Si Si O O O O O O O O Si Si O O O O Si Si O O Si O O O O Si O O Hf O Hf O O O O O O O Hf Hf O Hf O O O O O O O O O O O Hf O Hf O O O Hf Hf O Hf O Hf O O O O Hf O O O O O Hf Hf Hf O Hf O Hf O O O O O Hf Hf O Hf Hf Hf O Hf O Hf O Sc O O O O O Sc Ba Sc Sc O O Sc O O Ba O Sc O", "tags": "1001101011100111000101100011100111001000000110010111100010001011001111101211211111111112221221112222222121112221222121212221111122212112222111221111111111111111111", "positions_angstrom": [[8.99, 1.288, 11.98], [8.084, 5.656, 6.601], [2.458, 1.23, 7.797], [1.983, 0.562, 15.239], [4.126, 6.254, 9.952], [4.621, 7.228, 5.506], [2.378, 3.109, 9.864], [8.967, 0.831, 7.186], [5.652, 6.547, 14.963], [5.961, 8.071, 10.458], [2.08, 1.946, 11.007], [7.81, 8.662, 6.803], [7.625, 8.585, 8.436], [9.546, 4.155, 9.903], [5.318, 6.694, 10.937], [6.631, 9.206, 9.54], [8.011, 5.58, 8.23], [2.859, 3.557, 5.768], [8.404, 7.239, 6.274], [8.914, 5.965, 12.615], [5.014, 1.647, 7.244], [8.35, 9.753, 13.091], [8.754, 9.436, 15.861], [6.356, 9.006, 6.171], [0.539, 3.223, 7.966], [4.599, 8.04, 7.97], [5.114, 2.006, 11.274], [7.642, 3.217, 11.941], [8.571, 4.304, 16.081], [5.016, 5.669, 5.92], [3.93, 6.607, 8.396], [7.466, 10.144, 10.544], [1.243, 7.387, 9.292], [5.103, 3.523, 12.038], [9.648, 1.973, 6.237], [4.716, 5.544, 7.498], [1.243, 0.826, 10.237], [10.43, 6.488, 8.954], [6.643, 5.344, 5.836], [5.637, 10.237, 8.759], [2.336, 6.854, 8.154], [2.965, 3.714, 7.38], [6.07, 1.26, 8.391], [6.312, 5.427, 10.888], [4.392, 6.476, 13.962], [10.417, 3.417, 6.447], [4.815, 8.59, 6.44], [8.674, 10.244, 11.596], [9.85, 0.458, 8.48], [9.944, 9.603, 10.882], [5.9, 1.055, 12.292], [1.178, 2.671, 12.098], [1.67, 7.225, 10.795], [3.967, 4.629, 5.173], [7.546, 1.38, 7.744], [0.984, 8.976, 9.045], [7.921, 0.352, 15.846], [3.644, 0.997, 6.655], [3.87, 9.921, 6.225], [9.304, 4.615, 6.216], [3.577, 1.494, 11.392], [1.226, 3.705, 5.465], [9.142, 5.655, 9.492], [6.579, 4.387, 12.097], [8.76, 9.914, 6.398], [3.258, 1.998, 5.409], [0.246, 10.226, 9.612], [3.197, 7.242, 14.732], [5.746, 2.114, 9.772], [7.364, 5.43, 13.176], [1.106, 1.856, 15.641], [2.073, 2.758, 8.332], [1.298, 4.542, 16.171], [3.254, 9.267, 21.671], [8.279, 3.914, 18.045], [4.968, 7.865, 19.809], [1.501, 8.153, 21.956], [1.518, 7.889, 19.834], [5.022, 0.209, 18.931], [5.05, 5.406, 19.566], [2.437, 10.219, 16.604], [8.52, 7.928, 19.837], [5.021, 2.629, 19.874], [3.725, 4.93, 13.984], [3.398, 1.227, 19.413], [3.346, 6.702, 19.347], [8.453, 10.581, 19.654], [10.252, 0.24, 23.059], [8.501, 4.338, 23.485], [5.0, 4.337, 23.492], [3.278, 2.577, 17.938], [8.503, 1.532, 23.434], [1.504, 9.592, 23.483], [2.968, 7.738, 17.666], [8.603, 5.48, 19.209], [1.153, 5.305, 19.252], [10.251, 9.268, 21.67], [8.5, 9.59, 23.485], [5.001, 6.78, 23.435], [3.253, 5.487, 23.061], [10.249, 1.49, 21.474], [3.254, 0.237, 23.062], [1.499, 6.781, 23.428], [8.526, 2.632, 19.749], [1.498, 1.533, 23.432], [10.205, 1.318, 19.344], [10.247, 6.667, 19.434], [10.178, 2.92, 17.769], [6.752, 0.238, 23.061], [3.254, 4.018, 21.67], [8.5, 2.902, 21.959], [4.698, 4.061, 16.103], [6.748, 4.019, 21.672], [3.253, 1.491, 21.479], [5.002, 9.588, 23.488], [1.609, 3.771, 18.09], [6.746, 6.741, 21.479], [3.237, 5.14, 17.93], [6.749, 9.269, 21.669], [1.414, 2.583, 19.802], [10.251, 6.74, 21.475], [8.5, 8.153, 21.959], [6.75, 5.486, 23.063], [1.459, 9.156, 18.019], [6.608, 5.232, 17.603], [8.6, 9.171, 18.106], [6.931, 8.048, 17.796], [6.685, 6.715, 19.241], [1.504, 4.339, 23.485], [3.253, 6.741, 21.478], [5.005, 1.531, 23.437], [7.455, 0.358, 17.406], [8.503, 6.779, 23.429], [7.409, 1.582, 13.43], [4.971, 3.932, 18.185], [10.253, 4.016, 21.67], [5.002, 8.15, 21.96], [1.503, 2.902, 21.958], [10.253, 5.487, 23.058], [10.286, 7.878, 17.805], [6.736, 1.209, 19.301], [1.769, 10.558, 19.416], [5.001, 2.9, 21.962], [6.75, 1.492, 21.477], [10.244, 3.164, 15.599], [9.885, 4.658, 12.821], [6.653, 2.717, 17.913], [3.386, 1.207, 14.645], [6.394, 3.16, 14.308], [8.766, 6.326, 11.0], [2.985, 5.59, 15.969], [4.914, 9.153, 16.282], [4.39, 2.927, 14.443], [6.688, 4.88, 15.457], [9.478, 7.156, 13.515], [1.044, 10.018, 14.395], [9.85, 8.979, 14.191], [10.29, 10.454, 17.886], [6.599, 0.359, 14.918], [2.004, 5.252, 11.942], [4.677, 6.862, 12.421], [9.698, 3.132, 11.504], [8.77, 1.586, 15.156]]}, "run_times": ["melt and quench of 2 cells with the learned potential PET-MAD, 64 runs (163 atoms): 2,089 to 5,390 s each on 4 vCPUs (AMD EPYC, Intel Xeon).", "r²SCAN relaxation, 128 runs (163 atoms): 116 to 1,160 s each on 16 vCPUs (AMD EPYC, Intel Xeon).", "HSE06 single point, 4 runs (163 atoms): 442 to 1,558 s each on 16 vCPUs (AMD EPYC, Intel Xeon)."]}